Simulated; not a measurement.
{"material": "Fd-3m YPt₂(100) on Cmcm HfGe₂(010)", "family": "joints between two conductors", "design": {"substrate": "HfGe2", "film": "YPt2", "fit": 1}, "method": "One abrupt interface between two stoichiometric slabs in vacuum, at 0 K, with the film strained to the substrate. Indices are on the axes of each space group's standard setting. Each crystal was relaxed beforehand in r²SCAN+rVV10 in VASP. The learned potential PET-MAD ranked its faces and endings, and with D3 chose the arrangement, and but for magnetic metals and some other magnets set the film's thinning and inner displacements and each slab's far face, which DFT holds as they are. r²SCAN+rVV10 in our DFT code (PAW, 480 eV, dipole correction) relaxed up to 6 Å on each side of the interface, and the same atoms of each slab alone, for up to three pairs of endings. The values are those of the pair with the highest work of separation less the cost of its two cuts, which is the potential's less what the bare slabs gain in DFT.", "check_against_measurements": {"summary": "The works were compared with published values for 30 pairs. The 6 pairs of solid elements, whose values rest on estimated surface energies, were 0.27 J/m² off (root mean square), but the 24 of a metal on a carbide, nitride or boride, mostly measured as liquid drops and then raised by 28% (the median by which the solid metals' calculated surface energies exceed their liquids' measured surface tensions), were 1.3 J/m² too high on average, and their differences hardly beat predicting none (1.15 against 1.26 J/m²). The work functions of 41 faces, nearly all of elements, were 0.31 eV off, and 0.11 eV too low on average. Works between other compounds, and the distance, are unchecked. About a fifth of the library was added after this comparison: most of its magnets, ordered alloys and semimetals, every crystal of over 24 atoms, and those with Pr, Nd or a noble gas.", "properties": {"work of separation": {"bar": "missed, with an error in a change of 1.18 J/m², against a bar of 0.45 and 1.44 for predicting no change", "least_change_taken_as_resolved": "1.45 J/m²"}, "contact potential": {"bar": "missed, with an error in a change of 0.41 eV, against a bar of 0.30 and 0.82 for predicting no change", "least_change_taken_as_resolved": "0.45 eV"}}}, "warnings": ["Nothing tests how far the two crystals would react in time, or whether this interface could be grown. Other faces, endings or oxygen contents can give very different values."], "caution": "Some of these results are doubtful; see the notes after them.", "substrate": {"formula": "HfGe2", "space_group": "Cmcm", "lattice_lengths_A": [3.78, 14.938, 3.733], "face": "(010)", "cells_in_the_ending": 1, "outer_planes_before_relaxing": "Hf, Ge at 0.7 Å, Ge at 2.5 Å", "on_the_relaxed_bare_face": "each element's outermost atom lies at a depth of 0.0 Å for Ge and 0.2 Å for Hf", "bare_work_function_eV": 3.87}, "film": {"formula": "YPt2", "space_group": "Fd-3m", "lattice_lengths_A": [7.633, 7.633, 7.633], "face": "(100)", "cells_in_the_ending": 1, "outer_planes_before_relaxing": "Pt₂, Y at 1.0 Å, Pt₂ at 1.9 Å, Y at 2.9 Å", "on_the_relaxed_bare_face": "each element's outermost atom lies at a depth of 0.0 Å for Pt and 0.6 Å for Y", "note": "The lattice lengths are the unstrained crystal's, and the bare levels the strained film's.", "bare_work_function_eV": 4.49}, "fit": "1 cell of YPt₂(100) on 2 of HfGe₂(010), with [01-1] along [101], in 28.2 Å² and 45 atoms; the film is strained by −1.0% and −2.2% in the plane and +1.9% along its normal", "values": {"work_of_separation_J_per_m2": 3.21, "shortest_distance_across_A": 2.51, "contact_potential_eV": 0.61}, "standard_errors": {"work_of_separation_J_per_m2": 0.02, "contact_potential_eV": 0.71, "shortest_distance_across_A": 0.01}, "definitions": {"work_of_separation_J_per_m2": "The energy to part the interface into two relaxed slabs, with the film still strained.", "shortest_distance_across_A": "The shortest distance between an atom of the substrate and one of the film.", "contact_potential_eV": "The film's work function less the substrate's, on the bare faces that join.", "standard_errors": "Rough allowances for tied endings, a field in a slab, charge in r²SCAN's bands or a semimetal's gap on the k-mesh. They aren't statistical, and leave out the method's own error."}, "search": ["the learned potential PET-MAD, with D3's dispersion, relaxed 48 placings of 6 pairs of endings, and has a work of separation of 3.01 J/m² for this one", "HfGe₂ ends, before relaxing and in one cell of its face, in Hf, Ge at 0.7 Å, Ge at 2.5 Å", "YPt₂ ends, before relaxing and in one cell of its face, in Pt₂, Y at 1.0 Å, Pt₂ at 1.9 Å, Y at 2.9 Å"], "other_endings": ["in the same DFT with HfGe₂ ending in Ge₂, Hf at 2.2 Å, Ge at 2.9 Å, which ranks 0.06 J/m² behind: contact potential −0.81 eV and work of separation 3.19 J/m², with a bare work function of 5.29 eV for HfGe₂ and Pt–Ge nearest across (its joined cell's furthest atom, of Y, moved 0.44 Å)", "in the same DFT with YPt₂ ending in Y, Pt₂ at 1.0 Å, Y at 1.9 Å, Pt₂ at 2.9 Å, which ranks 0.08 J/m² behind: contact potential −0.67 eV and work of separation 3.16 J/m², with a bare work function of 3.20 eV for YPt₂ and Pt–Ge nearest across (its joined cell's furthest atom, of Ge, moved 1.55 Å; less sure, for a rearranged joined cell)", "another pair of endings ties with the first, in this ranking or in the potential's alone, so its values could have come first"], "bonding": "shortest distance across 2.51 Å (Pt–Ge, the film's atom first); contacts within 1.17 times their covalent radii and 0.7 Å of both atoms' shortest: Pt–Ge 7.1 per nm² at 2.51–2.58 Å, Pt–Hf 14.2 per nm² at 2.82–2.86 Å, Y–Hf 3.5 per nm² at 3.38 Å, Y–Ge 3.5 per nm² at 3.56 Å", "structure": {"cell_A": [[3.733, 3.78, 0.0], [-3.733, 3.78, 0.0], [0.0, 0.0, 40.32]], "symbols": "Ge Ge Hf Ge Ge Hf Ge Ge Hf Ge Ge Hf Ge Ge Hf Ge Ge Hf Ge Ge Hf Ge Ge Hf Y Pt Pt Y Pt Pt Y Pt Pt Y Pt Pt Y Pt Pt Y Pt Pt Y Pt Pt", "substrate_atoms": 24, "positions_from_the_learned_potential_A": [[0.93, 1.9, 6.64], [2.8, 3.79, 6.66], [-0.93, 5.67, 8.95], [0.93, 3.78, 9.31], [-0.93, 3.78, 11.2], [0.93, 1.89, 11.9], [0.93, 3.78, 14.05], [-0.93, 5.67, 14.06], [2.78, 3.86, 16.18], [1.07, 1.91, 17.06], [-1.18, 5.85, 19.75], [-2.78, 3.72, 19.04], [0.93, 5.68, 6.64], [-0.93, 3.79, 6.66], [-0.93, 1.89, 8.95], [-2.8, 3.78, 9.31], [2.8, 3.78, 11.2], [0.93, 5.67, 11.9], [-2.8, 3.78, 14.05], [-0.93, 1.89, 14.06], [-0.94, 3.7, 16.18], [0.79, 5.65, 17.01], [-0.93, 1.82, 18.74], [0.75, 3.89, 19.19], [-0.12, 4.88, 33.68], [0.62, 2.1, 32.87], [2.89, 3.8, 32.91], [-1.98, 3.0, 31.76], [0.89, 4.06, 31.04], [-1.17, 5.78, 30.93], [-0.11, 1.1, 29.93], [0.8, 5.85, 29.02], [-0.98, 3.89, 29.02], [1.77, 2.98, 28.07], [-2.9, 3.92, 27.09], [-1.03, 2.03, 27.09], [-0.06, 4.89, 26.1], [0.95, 2.14, 25.3], [2.8, 4.06, 25.06], [-1.95, 3.01, 24.14], [0.84, 3.86, 23.26], [-0.99, 5.79, 23.34], [-0.19, 1.13, 21.96], [0.81, 5.79, 21.33], [-1.12, 3.92, 21.37]], "relaxed_positions_A": [[0.93, 1.9, 6.64], [2.8, 3.79, 6.66], [-0.93, 5.67, 8.95], [0.93, 3.78, 9.31], [-0.93, 3.78, 11.2], [0.93, 1.89, 11.9], [0.93, 3.78, 14.05], [-0.93, 5.67, 14.06], [2.8, 3.88, 16.2], [1.11, 1.9, 17.09], [-1.29, 5.92, 19.85], [-2.83, 3.7, 19.13], [0.93, 5.68, 6.64], [-0.93, 3.79, 6.66], [-0.93, 1.89, 8.95], [-2.8, 3.78, 9.31], [2.8, 3.78, 11.2], [0.93, 5.67, 11.9], [-2.8, 3.78, 14.05], [-0.93, 1.89, 14.06], [-0.93, 3.67, 16.2], [0.79, 5.66, 17.01], [-0.95, 1.84, 18.63], [0.68, 3.96, 19.25], [-0.19, 4.89, 33.75], [0.55, 2.12, 32.93], [2.82, 3.82, 32.97], [-2.05, 3.01, 31.83], [0.82, 4.07, 31.11], [-1.23, 5.79, 31.0], [-0.18, 1.12, 29.99], [0.73, 5.86, 29.09], [-1.05, 3.91, 29.09], [1.7, 2.99, 28.13], [-2.96, 3.94, 27.16], [-1.1, 2.05, 27.16], [-0.11, 4.9, 26.19], [0.91, 2.17, 25.37], [2.74, 4.1, 25.09], [-2.0, 3.01, 24.21], [0.83, 3.78, 23.24], [-0.96, 5.74, 23.48], [-0.23, 1.18, 22.05], [0.77, 5.83, 21.41], [-1.17, 3.96, 21.42]], "largest_force_eV_per_A": 0.068}, "notes_on_the_results": {"warnings": ["The joined cell has rearranged, moving an atom of Ge in HfGe₂ by 1.3 Å, and another search could end elsewhere."]}, "run_times": ["structure search with the learned potential PET-MAD and D3 (45 atoms): 164 s on 16 vCPUs (AMD EPYC).", "r²SCAN+rVV10 relaxation of a slab in our DFT code, 7 runs (21 to 45 atoms): 76 to 190 s each on 16 vCPUs (Intel Xeon).", "r²SCAN+rVV10 single point of a slab in our DFT code, 7 runs (21 to 45 atoms): 39 to 132 s each on 16 vCPUs (Intel Xeon)."]}